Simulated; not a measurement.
{"property": "hyperfine couplings of a paramagnetic defect, as ESR and ENDOR would see them", "host": "zinc-blende GaAs", "formula": "GaAs", "defect": "As on a site of Ga next to Ga on a site of As", "symbol": "As_Ga–Ga_As", "charge": -1, "spin_S": "1/2", "method": "Every coupling is calculated by DFT, and not measured, in the plane-wave PAW program VASP 6.6.1 (a patched build), with the tensors as in Szász, Hornos, Marsman and Gali (Phys. Rev. B 88, 075202). Each is under its method's name: the screened hybrid HSE06; DD-PBE0, an unscreened hybrid with a share of 1/ε∞ = 0.086 of exact exchange (with ε∞ from r²SCAN in our DFT code); the meta-GGA r²SCAN; or the GGA PBEsol. With less exact exchange a trapped carrier tends to spread further. The cell has 216 sites, on r²SCAN's lattice from our DFT code, with one mean-value k-point, a cutoff of 280 eV and the PAW files As_GW and Ga_GW. The starting structure and the spin came from an earlier search over sites, shapes and spins, in r²SCAN and HSE06 in our DFT code. HSE06 relaxed it at that spin, aiming at forces under 0.05 eV/Å. Each method was then made self-consistent at that one structure and spin, from HSE06's orbitals. To show the one k-point's error, which is probably smaller in the hybrids, PBEsol was also run on a 2×2×2 Monkhorst–Pack mesh. It leaves out the frozen core's polarisation at As and Ga. No quadrupole coupling is given for Ga, as the field gradient there depends too much on the PAW file or on spin–orbit coupling. The calculation is scalar-relativistic, with no spin–orbit coupling, and so has no g shift and no orbital term. It has no vibrations either. Nuclear spins, moments and abundances are from EasySpin's table, after Stone (IAEA INDC(NDS)-0658 and 0650).", "lab_check": "For nuclei other than transition-metal guests' own, the method passed its check against 73 measured couplings of 45 centres: HSE06's median error in a coupling's size was 7%, with 65 within 30%. DD-PBE0's was 7%, r²SCAN's 10% and PBEsol's 19%. HSE06's median error in 16 measured quadrupole couplings' sizes was 8%, and 58 of 71 centres had the point group of their source's model. Signs weren't checked, and many of the measured values were read from abstracts or from others' tables. Another 8 measured centres have no finished calculation.", "known_error": "In tests in HSE06 on a few centres, the largest coupling of the atom with the most spin changed by up to 7% in a cell twice as large (5 centres, in SiC, AlN, Si₃N₄ and HfO₂), by up to 3% with a higher cutoff and finer grids (9 centres), and by under 1% when relaxed further (10). In the first two of those tests, weaker couplings changed by up to 11% and 6%. All of those were at the Γ point. For five more centres in smaller cells of InGaZnO₄, In₂O₃ and ZnO, three of them at a mean-value point, the higher cutoff and finer grids changed none by over 4%. In narrower gaps the spin reaches further, and the errors are larger: for Se⁺ in Si, in PBEsol, 512 sites on a mesh changed the nearest Si's coupling by about 20%, and a weaker one by over a factor of two. Each PAW file was tested on a few small radicals or free ions, against all-electron X2C in PySCF in the same functional, with the coupling's operator by our own code. Each isotope below has VASP's error in a for the worst test with s-like spin, and for the worst with pure p or d spin, whose a comes from polarisation alone, where there was such a test. Those errors are percentages of the all-electron HSE06 value, and a positive one lies on the side away from zero. With p or d spin, much of r²SCAN's and PBEsol's difference from HSE06 in a is this error in the core's treatment, so b and the atoms' spins compare the functionals more fairly. The field gradients weren't tested in that way. Quadrupole couplings of B, Zn, Ga, Ge and In may be somewhat off. Searching 61 defects again, with three times the random moves, found a lower state at 7 of their 183 stable charges (4%).", "definitions": "Couplings are for H = S·A·I, with the state's whole spin S, and include the sign of the isotope's magnetic moment. The isotropic part a is the contact term. The axial part b is half of the dipolar principal value of largest size, so an axial tensor has a + 2b along its axis and a − b across it. At g = 2, 28.0 MHz splits a line by 1 mT. Vzz is the electric field gradient's principal value of largest size, and η is |Vxx − Vyy|/|Vzz|. In the methods other than HSE06, b and Vzz are from the principal values whose axes lie nearest to HSE06's. An atom's spin is the net spin, in electrons, of all the space that is nearer to it than to any other atom, so a vacancy's is shared among its neighbours. The parts by angular momentum are those within its PAW sphere, which misses much of a diffuse orbital and can take in some of a neighbour's. Places are in Å from the defect's middle. They and the axes are in the Cartesian frame of the primitive cell below. A small v is a vacancy.", "notes": ["In the search this charge was never the lowest, at any Fermi level in the gap, so it would be seen only out of equilibrium, as after light or irradiation."], "structure_in_HSE06": {"in_words": "One As lies on a 4-fold site of Ga, with 1 Ga at 2.49 Å and 3 As at 2.52 to 2.53 Å. One Ga lies on a 4-fold site of As, with 3 Ga at 2.39 Å and 1 As at 2.49 Å. Those two atoms are 2.49 Å apart.", "atoms_as_element_x_y_z_spin": ["As 0.72 -0.72 0.72 0.15", "Ga -0.72 0.72 -0.72 0.03", "Ga -2.09 -0.67 -2.09 0.00", "Ga 0.67 2.09 -2.09 0.00", "Ga -2.09 2.09 0.67 0.00", "As 2.13 -2.13 -0.84 0.15", "As -0.84 -2.13 2.13 0.15", "As 2.13 0.84 2.13 0.15"]}, "spin_on_all_atoms_by_element": {"HSE06": {"As": 0.75, "Ga": 0.25}, "DD-PBE0": {"As": 0.73, "Ga": 0.27}, "r²SCAN": {"As": 0.75, "Ga": 0.25}, "PBEsol": {"As": 0.69, "Ga": 0.31}, "PBEsol on the mesh": {"As": 0.7, "Ga": 0.3}}, "isotopes": {"⁷⁵As": {"I": "3/2", "γ/2π_MHz/T": 7.315, "Q_barn": 0.314, "natural_abundance_percent": 100.0, "tests_on_radicals": {"with s-like spin": {"all_electron_a_in_HSE06_MHz": 1127, "VASP's_error_percent": {"HSE06": 2, "r²SCAN": -3, "PBEsol": 3}}, "with pure p spin": {"all_electron_a_in_HSE06_MHz": -25.0, "VASP's_error_percent": {"HSE06": 43, "r²SCAN": 218, "PBEsol": -30}}, "VASP's_error_in_b_in_HSE06_percent": 1}}, "⁶⁹Ga": {"I": "3/2", "γ/2π_MHz/T": 10.248, "Q_barn": 0.171, "natural_abundance_percent": 60.108, "tests_on_radicals": {"with s-like spin": {"all_electron_a_in_HSE06_MHz": 1783, "VASP's_error_percent": {"HSE06": 1, "r²SCAN": -4, "PBEsol": 1}}, "with pure p spin": {"all_electron_a_in_HSE06_MHz": -310, "VASP's_error_percent": {"HSE06": 6, "r²SCAN": 39, "PBEsol": 2}}, "VASP's_error_in_b_in_HSE06_percent": 3}}}, "about_the_shells": "No symmetry was imposed on the runs. The approximate point group has those of the crystal's operations that keep the nearby atoms within 0.07 Å (0.2 Å in a flexible network, if its bonds match), and the main spins and their couplings within 15%, in HSE06 or on a mesh if one was run. Spins and tensors are averaged over it, since the supercell and its k-point often have less symmetry than the defect. Where they split like nuclei by more than that, the group found is too low. A shell is the nuclei of one element that lie about as far from the defect's middle and whose principal values match within about 5% of the largest, by symmetry or by chance. Its values are their mean, and its place, neighbours and axis are those of one of them. Only the defect's own atoms, those with the most spin and the most strongly coupled are given, and none that lies nearly as close to the defect's image in the next cell. The values are for one frozen structure, whose spin can be gathered on fewer atoms than ESR finds. A real centre that hops or tunnels between like distortions shows their average, and one on another of the host's sites may differ.", "approximate_point_group": "C3v", "shells": [{"nucleus": "⁷⁵As", "count": 1, "role": "the defect's own", "place_Å": "0.72 -0.72 0.72", "from_the_nearest_atom_with_the_most_spin_Å": 2.52, "neighbours": "1 Ga at 2.49 Å and 3 As at 2.52 to 2.53 Å", "spin_on_each_atom": {"HSE06": 0.15, "DD-PBE0": 0.148, "r²SCAN": 0.148, "PBEsol": 0.142, "PBEsol on the mesh": 0.14}, "spin_in_its_sphere_in_HSE06": {"s": 0.084, "p": 0.03, "d": 0.002}, "isotropic_a_MHz": {"HSE06": 2060, "DD-PBE0": 1793, "r²SCAN": 1931, "PBEsol": 1544, "PBEsol on the mesh": 1636}, "axial_b_MHz": {"HSE06": 51.0, "DD-PBE0": 42.3, "r²SCAN": 51.2, "PBEsol": 34.4, "PBEsol on the mesh": 32.1}, "principal_values_in_HSE06_MHz": [2162, 2009, 2009], "axis_of_b_in_HSE06": "0.58 -0.58 0.58", "quadrupole_coupling_eQVzz/h_MHz": {"HSE06": -186, "DD-PBE0": -166, "r²SCAN": -174, "PBEsol": -148, "PBEsol on the mesh": -154}, "η_in_HSE06": 0.0}, {"nucleus": "⁶⁹Ga", "count": 1, "role": "the defect's own", "place_Å": "-0.72 0.72 -0.72", "from_the_nearest_atom_with_the_most_spin_Å": 4.03, "neighbours": "3 Ga at 2.39 Å and 1 As at 2.49 Å", "spin_on_each_atom": {"HSE06": 0.033, "DD-PBE0": 0.034, "r²SCAN": 0.033, "PBEsol": 0.032, "PBEsol on the mesh": 0.036}, "spin_in_its_sphere_in_HSE06": {"s": -0.001, "p": 0.024, "d": -0.001}, "isotropic_a_MHz": {"HSE06": -20.4, "DD-PBE0": -15.2, "r²SCAN": -21.2, "PBEsol": -7.48, "PBEsol on the mesh": -5.51}, "axial_b_MHz": {"HSE06": 9.38, "DD-PBE0": 9.49, "r²SCAN": 9.71, "PBEsol": 9.02, "PBEsol on the mesh": 9.98}, "principal_values_in_HSE06_MHz": [-29.8, -29.8, -1.68], "axis_of_b_in_HSE06": "0.58 -0.58 0.58"}, {"nucleus": "⁷⁵As", "count": 3, "role": "the one with the most spin in HSE06", "place_Å": "2.13 -2.13 -0.84", "neighbours": "3 Ga at 2.46 Å and 1 As at 2.52 Å", "spin_on_each_atom": {"HSE06": 0.15, "DD-PBE0": 0.133, "r²SCAN": 0.147, "PBEsol": 0.116, "PBEsol on the mesh": 0.118}, "spin_in_its_sphere_in_HSE06": {"s": 0.012, "p": 0.067, "d": 0.001}, "isotropic_a_MHz": {"HSE06": 270, "DD-PBE0": 236, "r²SCAN": 262, "PBEsol": 212, "PBEsol on the mesh": 195}, "axial_b_MHz": {"HSE06": 45.8, "DD-PBE0": 40.4, "r²SCAN": 44.9, "PBEsol": 34.6, "PBEsol on the mesh": 35.8}, "principal_values_in_HSE06_MHz": [361, 226, 223], "axis_of_b_in_HSE06": "-0.56 0.56 0.61", "quadrupole_coupling_eQVzz/h_MHz": {"HSE06": 89.6, "DD-PBE0": 88.3, "r²SCAN": 86.7, "PBEsol": 88.7, "PBEsol on the mesh": 87.4}, "η_in_HSE06": 0.17}, {"nucleus": "⁷⁵As", "count": 6, "caution": "Some of these results are doubtful; see the notes after them.", "place_Å": "4.93 3.60 2.09", "from_the_nearest_atom_with_the_most_spin_Å": 3.93, "neighbours": "4 Ga at 2.45 to 2.46 Å", "spin_on_each_atom": {"HSE06": 0.014, "DD-PBE0": 0.015, "r²SCAN": 0.015, "PBEsol": 0.015, "PBEsol on the mesh": 0.014}, "spin_in_its_sphere_in_HSE06": {"s": 0.003, "p": 0.004}, "isotropic_a_MHz": {"HSE06": 67.5, "DD-PBE0": 71.3, "r²SCAN": 70.0, "PBEsol": 74.4, "PBEsol on the mesh": 55.4}, "axial_b_MHz": {"HSE06": 3.49, "DD-PBE0": 3.34, "r²SCAN": 3.62, "PBEsol": 3.07, "PBEsol on the mesh": 3.32}, "principal_values_in_HSE06_MHz": [74.5, 65.0, 63.1], "axis_of_b_in_HSE06": "0.61 0.45 0.65", "quadrupole_coupling_eQVzz/h_MHz": {"HSE06": 5.6, "DD-PBE0": 6.16, "r²SCAN": 5.92, "PBEsol": 6.65, "PBEsol on the mesh": -1.67}, "η_in_HSE06": 0.43, "notes_on_the_results": {"caution": ["Between the one k-point and the mesh, PBEsol differs by over a third in this shell's quadrupole coupling, so every method is rough there."]}}, {"nucleus": "⁶⁹Ga", "count": 6, "place_Å": "-5.01 -6.35 0.67", "from_the_nearest_atom_with_the_most_spin_Å": 6.11, "neighbours": "4 As at 2.45 to 2.46 Å", "spin_on_each_atom": {"HSE06": 0.009, "DD-PBE0": 0.01, "r²SCAN": 0.01, "PBEsol": 0.011, "PBEsol on the mesh": 0.009}, "spin_in_its_sphere_in_HSE06": {"s": 0.004, "p": 0.004}, "isotropic_a_MHz": {"PBEsol": 86.6, "PBEsol on the mesh": 64.8}, "axial_b_MHz": {"HSE06": 1.65, "DD-PBE0": 1.64, "r²SCAN": 1.81, "PBEsol": 1.59, "PBEsol on the mesh": 1.32}, "principal_values_in_HSE06_MHz": [69.8, 65.2, 64.7], "axis_of_b_in_HSE06": "0.48 0.25 0.84"}, {"nucleus": "⁶⁹Ga", "count": 6, "caution": "Some of these results are doubtful; see the notes after them.", "place_Å": "3.51 2.22 0.63", "from_the_nearest_atom_with_the_most_spin_Å": 2.46, "neighbours": "4 As at 2.44 to 2.46 Å", "spin_on_each_atom": {"HSE06": 0.017, "DD-PBE0": 0.017, "r²SCAN": 0.015, "PBEsol": 0.017, "PBEsol on the mesh": 0.015}, "spin_in_its_sphere_in_HSE06": {"s": 0.002, "p": 0.003, "d": 0.004}, "isotropic_a_MHz": {"HSE06": 35.4, "DD-PBE0": 43.1, "r²SCAN": 39.0, "PBEsol": 46.8, "PBEsol on the mesh": 26.5}, "axial_b_MHz": {"HSE06": 2.72, "DD-PBE0": 2.56, "r²SCAN": 2.71, "PBEsol": 2.28, "PBEsol on the mesh": 2.22}, "principal_values_in_HSE06_MHz": [40.9, 33.6, 31.9], "axis_of_b_in_HSE06": "-0.34 -0.18 0.92", "notes_on_the_results": {"caution": ["Between the one k-point and the mesh, PBEsol differs by over a third in this shell's largest hyperfine coupling, so every method is rough there."]}}, {"nucleus": "⁶⁹Ga", "count": 1, "caution": "Some of these results are doubtful; see the notes after them.", "place_Å": "6.33 -6.33 6.33", "from_the_nearest_atom_with_the_most_spin_Å": 9.32, "neighbours": "4 As at 2.45 to 2.46 Å", "spin_on_each_atom": {"HSE06": 0.001, "DD-PBE0": 0.002, "r²SCAN": 0.002, "PBEsol": 0.003, "PBEsol on the mesh": 0.001}, "spin_in_its_sphere_in_HSE06": {"s": 0.001}, "isotropic_a_MHz": {"HSE06": 12.5, "DD-PBE0": 19.1, "r²SCAN": 16.1, "PBEsol": 26.5, "PBEsol on the mesh": 15.1}, "axial_b_MHz": {"HSE06": 0.14, "DD-PBE0": 0.21, "r²SCAN": 0.18, "PBEsol": 0.28, "PBEsol on the mesh": 0.1}, "principal_values_in_HSE06_MHz": [12.8, 12.4, 12.4], "axis_of_b_in_HSE06": "0.58 -0.58 0.58", "notes_on_the_results": {"caution": ["Between the one k-point and the mesh, PBEsol differs by over a third in this shell's largest hyperfine coupling, so every method is rough there."]}}, {"nucleus": "⁶⁹Ga", "count": 3, "caution": "Some of these results are doubtful; see the notes after them.", "place_Å": "-2.09 -0.67 -2.09", "from_the_nearest_atom_with_the_most_spin_Å": 4.63, "neighbours": "1 Ga at 2.39 Å and 3 As at 2.47 to 2.50 Å", "spin_on_each_atom": {"HSE06": 0.003, "DD-PBE0": 0.003, "r²SCAN": 0.003, "PBEsol": 0.004, "PBEsol on the mesh": 0.005}, "spin_in_its_sphere_in_HSE06": {"s": -0.001, "d": 0.001}, "isotropic_a_MHz": {"HSE06": -9.34, "DD-PBE0": -7.91, "r²SCAN": -8.08, "PBEsol": -8.55, "PBEsol on the mesh": 3.04}, "axial_b_MHz": {"HSE06": 0.47, "DD-PBE0": 0.5, "r²SCAN": 0.54, "PBEsol": 0.5, "PBEsol on the mesh": 0.58}, "principal_values_in_HSE06_MHz": [-10.1, -9.56, -8.39], "axis_of_b_in_HSE06": "0.17 0.97 0.17", "notes_on_the_results": {"caution": ["Between the one k-point and the mesh, PBEsol differs by over a third in this shell's largest hyperfine coupling, so every method is rough there."]}}], "agreement_between_methods": {"about": "Each is against HSE06. The overlap is 1 − Σ|s − s′|/Σ(|s| + |s′|) over all atoms, and is 1 where their spins are the same. The counts and the mean are over the shells above that have a principal value of 5 MHz or more in HSE06, and the mean is of the changes' sizes, in the principal value whose axis lies nearest to that of HSE06's largest.", "DD-PBE0": {"overlap_of_the_atoms'_spins": 0.95, "shells_with_the_same_sign_of_a": "8 of 8", "same_strongest_shell": true, "mean_change_in_the_largest_principal_value_percent": 19}, "r²SCAN": {"overlap_of_the_atoms'_spins": 0.97, "shells_with_the_same_sign_of_a": "8 of 8", "same_strongest_shell": true, "mean_change_in_the_largest_principal_value_percent": 9}, "PBEsol": {"overlap_of_the_atoms'_spins": 0.89, "shells_with_the_same_sign_of_a": "8 of 8", "same_strongest_shell": true, "mean_change_in_the_largest_principal_value_percent": 35}}, "host_crystal": {"space_group": "F-43m", "primitive_cell_Å": ["2.8340 -2.8341 0.0000", "-2.8340 0.0000 -2.8340", "2.8340 2.8341 0.0000"], "supercell_matrix": [[3, 6, 3], [3, 0, 3], [3, 0, -3]], "nearest_image_Å": 17}, "run_times": ["a rough start in PBEsol or PBEsol+U, an HSE06 relaxation, and the couplings in HSE06 and then in the three other methods, and in PBEsol on a mesh, in VASP (216 atoms): 7,189 s on 32 vCPUs (AMD EPYC)."]}